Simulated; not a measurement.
{"formula": "Co2Pd2AsP", "space_group": "P4mm", "property": "electron–phonon coupling and superconductivity", "method": {"name": "Harmonic phonons and their coupling to the electrons by linear response in r²SCAN, without spin–orbit coupling, and then the isotropic Eliashberg equations, with an assumed μ* of 0.13, the conventional value (arXiv:cond-mat/9604124), which we take at the phonons' root mean square energy", "program": "dft", "known_error": "In our tests on 39 superconductors it gave 0.3 to 5.5 times the measured transition temperature, and typically 1.3 times, on 20 its λ was typically 1.5 times the value inferred from experiment, and a few metals that hardly superconduct, or don't, got transitions of up to 12 K."}, "notes": ["The mesh of phonons stands for a supercell 12 Å wide. The electrons' smearing of 0.4 eV, with which the phonons were calculated, can hide a weak charge-density wave. For the sums over the Fermi surface, the phonons and their coupling were interpolated onto a much denser mesh.", "A transition temperature of zero means that none was found down to 0.1 K."], "caution": "Some of these results are doubtful; see the notes after them.", "values": {"electron_phonon_coupling_lambda": 0.16, "lambda_by_the_element_that_moves": {"Co": 0.03, "Pd": 0.09, "As": 0.02, "P": 0.01}, "three_lowest_branches_share_of_lambda_percent": 34, "most_strongly_coupled_share_of_the_zone_that_gives_half_of_lambda_percent": 22, "superconducting_temperature_K": 0.0, "superconducting_temperature_at_other_mu_star_K": {"0.10": 0, "0.16": 0}, "superconducting_temperature_anisotropic_K": 0.0, "sommerfeld_coefficient_with_phonon_enhancement_mJ_per_K2_per_mol_of_formula_units": 3.4, "states_of_both_spins_at_fermi_level_per_eV_per_atom": 0.21, "plasma_energy_eV": 2.5, "root_mean_square_fermi_speed_1e6_m_per_s": 0.4, "coupling_weighted_logarithmic_mean_phonon_energy_meV": 14, "coupling_weighted_root_mean_square_phonon_energy_meV": 20, "lambda_times_mean_square_phonon_energy_meV2": 62, "phonon_energy_below_which_half_of_lambda_lies_meV": 14, "highest_phonon_energy_meV": 54}, "structure": {"cell": {"a": 3.626, "c": 5.969}, "sites": [["Co", "2c", 0.5, 0, 0], ["Pd", "1a", 0, 0, 0.3504], ["Pd", "1b", 0.5, 0.5, 0.5936], ["As", "1a", 0, 0, 0.7593], ["P", "1b", 0.5, 0.5, 0.2055]], "relaxed_in": "r²SCAN", "starting_structure": "a calculated one from the Open Quantum Materials Database"}, "ground_state": {"method": "r²SCAN", "program": "dft", "energy_above_hull_meV_per_atom": 0, "magnetic_order": "none"}, "notes_on_the_results": {"notes": ["With an eighth of the points on the mesh for the Fermi surface, λ comes out within 1%. The full mesh's density of states is within 3% of the converged one. The phonons' own mesh wasn't refined. At q = (0, 0, 0.5), q = (0.5, 0, 0), q = (0.5, 0, 0.5) and q = (0.5, 0.5, 0) in the reciprocal axes of the cell that is given, where a distortion would double the primitive cell, the phonons are merely interpolated, so an instability there could be missed."]}, "run_times": {"this_property": ["r²SCAN single point, 2 runs (6 atoms): 8 s (128 k-points) and 24 s (1,210 k-points) on 4 vCPUs (Intel Xeon).", "r²SCAN relaxation (6 atoms, 500 k-points, 4 steps): 16 s on 4 vCPUs (Intel Xeon).", "r²SCAN DFPT electron–phonon coupling with its ground state, Boltzmann resistivity and Eliashberg equations (6 atoms, 486 k-points, 18-point q-mesh, 9,216-point fine k- and q-mesh): 46 min on 60 vCPUs (Intel Xeon).", "Together these used 46 vCPU-hours."]}}